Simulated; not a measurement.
{"formula": "MgFeCrO4", "space_group": "Imma", "property": "relaxed structure and formation energy", "method": {"name": "r²SCAN+U (U = 2.5 eV on Fe and 1 eV on Cr)", "program": "dft", "known_error": "On oxides and halides with a U in our tests, it missed measured formation enthalpies by 0.03 eV per atom and volumes by 1% on average. Its competing phases and elements may have used one too. Put on one zero, their energies agreed within 0.13 meV per atom in nine of ten, but about one magnetic run in fifty ended in another state."}, "notes": ["A learned potential took the relaxation's first steps, and DFT finished it. No distortion of lower symmetry was looked for, except any that an order of spins or orbitals brings, so the crystal may be unstable against one.", "The hull is built from a list of measured and predicted phases of these elements, in the same method. Most of those were relaxed by a learned potential and then loosely by DFT, which in a few left the potential's cell as it was.", "The energies of the metals with a U, and of O₂, F₂ and Cl₂, each have a shift that is fitted to measured formation enthalpies.", "A label such as O1 counts that element's sites, in the structure's order.", "The formation energy is relative to hcp Mg, Fe's fitted energy, Cr's fitted energy and O₂'s fitted energy.", "Our list of phases has no other structure of this formula, so none was compared.", "The relaxed crystal is itself among the listed phases, one from the Materials Project.", "In our tests on oxides, the gap in r²SCAN with a U missed measured ones by 0.5 eV on average, and was about as often too wide as too narrow.", "r²SCAN+U can choose the wrong magnetic order, or give one to a crystal that really has none."], "values": {"formation_energy_eV_per_atom": -2.345, "energy_above_hull_meV_per_atom": 21, "band_gap_eV": 1.64, "gap_is_direct": true, "least_direct_gap_eV": 1.64, "density_g_per_cm3": 4.39, "volume_Å3_per_atom": 10.6, "magnetic_order": "ferrimagnetic", "kind_of_order_is_decided_in_this_method": true, "net_moment_μB_per_formula_unit": 2.0, "dimensions_of_bonding": 3, "is_polar": false, "nearest_neighbours_Å": {"Mg–O": 1.96, "Cr–O": 2.0, "Fe–O": 2.03}, "neighbours": {"Mg": "4 O (2 at 1.96 and 2 at 1.98 Å) [MgO₄ tetrahedron]", "Fe": "6 O (4 at 2.03 and 2 at 2.04 Å) [FeO₆ octahedron, angles 84 to 96°]", "Cr": "6 O (2 at 2.00 and 4 at 2.01 Å) [CrO₆ octahedron, angles 84 to 96°]", "O1": "1 Mg at 1.96 Å, 1 Cr at 2.00 Å and 2 Fe at 2.03 Å", "O2": "1 Mg at 1.98 Å, 2 Cr at 2.01 Å and 1 Fe at 2.04 Å"}, "shortest_distances_of_other_pairs_Å": {"Fe–Cr": 2.97, "Fe–Fe": 2.97, "Cr–Cr": 2.98, "Mg–Cr": 3.47, "Mg–Fe": 3.48, "Mg–Mg": 3.62}, "lowest_mixture_of_other_formulas": [{"formula": "MgCr2O4", "space_group": "Fd-3m", "share_of_atoms": 0.5, "formation_energy_eV_per_atom": -2.621, "structure_is_from": "the Materials Project"}, {"formula": "MgFe2O4", "space_group": "P4_122", "share_of_atoms": 0.5, "formation_energy_eV_per_atom": -2.111, "structure_is_from": "the Materials Project"}], "energy_above_that_mixture_meV_per_atom": 21}, "structure": {"cell": {"a": 5.944, "b": 5.956, "c": 8.386}, "sites": [["Mg", "4e", 0, 0.25, 0.6267], ["Fe", "4c", 0.25, 0.25, 0.25], ["Cr", "4a", 0, 0, 0], ["O", "8h", 0, 0.0192, 0.2378], ["O", "8i", 0.2257, 0.25, 0.0076]], "relaxed_in": "r²SCAN+U (U = 2.5 eV on Fe and 1 eV on Cr)", "before_relaxation": {"source": "a calculated one from the Materials Project", "space_group": "Imma", "cell": {"a": 6.022, "b": 6.036, "c": 8.528}, "sites": [["Mg", "4e", 0, 0.25, 0.6258], ["Fe", "4c", 0.25, 0.25, 0.25], ["Cr", "4a", 0, 0, 0], ["O", "8h", 0, 0.0199, 0.2388], ["O", "8i", 0.2275, 0.25, 0.0101]]}}, "notes_on_the_results": {"notes": ["Through its 4 O, Mg shares corners with 6 Fe and 6 Cr. Through its 6 O, Fe shares edges with 2 Fe and 4 Cr, and corners with 6 Mg. Through its 6 O, Cr shares edges with 4 Fe and 2 Cr, and corners with 6 Mg.", "Occupations of the d shells' natural orbitals, out of 1 for each spin, with U = 1 eV on Cr and 2.5 eV on Fe: Fe, majority 1.00 × 3, 0.99 × 2 and minority 0.28, 0.27, 0.08 × 3; Cr, majority 0.98 × 3, 0.32, 0.30 and minority 0.24, 0.23, 0.09 × 3.", "The band gap is direct, at the zone-boundary point k = (0, 0, 1). Both edges of the gap belong to the minority spin. Here k is in the reciprocal axes of the conventional cell."]}, "run_times": {"relaxation_and_ground_state": ["The learned potential PET-OMat, first guess at the structure, which DFT may not use (14 atoms): 14 s on 4 vCPUs (Intel Xeon).", "r²SCAN+U single point, 17 runs: from 9 s (14 atoms, 4×4×4 k-mesh, spin-polarised, light settings) to 56 s (14 atoms, 300 k-points, spin-polarised) on 4 vCPUs, summing to 8.0 min.", "r²SCAN+U relaxation, 4 runs (spin-polarised): from 14 s to 36 s (both of those: 14 atoms, 4×4×4 k-mesh, 5 steps) on 4 vCPUs, summing to 1.7 min.", "r²SCAN+U search for the lowest filling of the orbitals (14 atoms, 16 k-points, spin-polarised, light settings): 3.2 min on 4 vCPUs (Intel Xeon 6975P-C).", "r²SCAN+U single point with band energies, 3 runs (14 atoms, 300 k-points, spin-polarised): from 18 s (bands at 21 k-points) to 54 s (bands at 92 k-points) on 4 vCPUs, summing to 2.0 min.", "Together these used 61 vCPU-minutes."]}}